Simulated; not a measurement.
{"formula": "La2CrO6", "space_group": "C2/c", "property": "dielectric response", "method": {"name": "r²SCAN perturbation theory, at 0 K", "program": "dft", "known_error": "In our tests against measurements, in r²SCAN, electronic permittivities under 5, in transition metals' compounds, were typically 10% off (4 crystals), and static ones under 20 were 4% off (85, mostly measured at room temperature)."}, "notes": ["The indices and the reflectance, at normal incidence, hold well below the gap and above the vibrations, and the polarisability is by Clausius and Mossotti's relation. A single permittivity is a mean over directions, and the single index and the reflectance follow from the mean electronic permittivity. The principal indices are listed lowest first, and the birefringence is their spread.", "Tensors have x along a and y in the plane of a and b, and a Born tensor is that of the atom at its site's listed position, with a row for each direction of the field. An element's sites are numbered in the structure's order.", "The listed frequencies are harmonic, at Γ and transverse, with each degenerate set given once. Stability away from Γ wasn't calculated.", "The remaining notes are on the crystal's structure and ground state.", "The gap in r²SCAN is typically 20 to 30% too narrow, by our tests."], "caution": "Some of these results are doubtful; see the notes after them.", "structure": {"cell": {"a": 14.443, "b": 4.403, "c": 8.447, "beta": 107.29}, "sites": [["La", "8f", 0.1697, 0.0077, 0.0847], ["Cr", "4e", 0, 0.4581, 0.25], ["O", "8f", 0.0013, 0.2368, 0.4074], ["O", "8f", 0.0978, 0.3329, 0.7976], ["O", "8f", 0.2437, 0.4791, 0.622]], "relaxed_in": "r²SCAN", "starting_structure": "a measured one from the Crystallography Open Database"}, "values": {"static_permittivity": 16.9, "electronic_permittivity": 4.56, "ionic_permittivity": 12.4, "refractive_index": 2.13, "principal_refractive_indices": [2.12, 2.133, 2.15], "birefringence": 0.03, "reflectance_below_the_gap": 0.131, "electronic_polarisability_Å3_per_formula_unit": 16.6, "static_permittivity_tensor": [[13.6, 0, -1.4], [0, 19.5, 0], [-1.4, 0, 17.7]], "electronic_permittivity_tensor": [[4.5, 0, -0.01], [0, 4.62, 0], [-0.01, 0, 4.55]], "born_charges_e": [{"site": "La", "mean": 4.34, "tensor": [[4.04, -0.11, -0.09], [-0.08, 4.59, -0.45], [-0.09, 0.12, 4.4]]}, {"site": "Cr", "mean": 3.5, "tensor": [[3.32, 0, -0.08], [0, 3.54, 0], [-0.08, 0, 3.63]]}, {"site": "O1", "mean": -1.7, "tensor": [[-1.19, -0.37, 0.34], [-0.38, -1.66, 1.22], [0.34, 1.3, -2.25]]}, {"site": "O2", "mean": -1.6, "tensor": [[-2.19, 1.24, -0.4], [1.14, -1.55, 0.39], [-0.39, 0.39, -1.07]]}, {"site": "O3", "mean": -2.79, "tensor": [[-2.32, -0.25, 0.19], [-0.15, -3.15, -0.23], [0.18, -0.03, -2.9]]}], "infrared_active_frequencies_cm-1": [82, 105, 108, 111, 124, 147, 156, 174, 183, 254, 271, 318, 321, 352, 369, 376, 388, 407, 416, 463, 868, 898, 917, 947], "permittivity_that_each_adds": [0.92, 0.45, 1.21, 1.17, 0.84, 0.79, 0.06, 1.02, 0.0, 1.93, 2.03, 0.19, 0.48, 0.1, 0.03, 0.01, 0.07, 0.15, 0.45, 0.0, 0.2, 0.13, 0.04, 0.12], "other_optical_frequencies_cm-1": [79, 104, 112, 124, 126, 139, 141, 152, 163, 174, 184, 201, 275, 307, 344, 368, 368, 374, 381, 396, 405, 408, 447, 907, 922, 942, 959], "highest_polar_longitudinal_frequency_cm-1": 991}, "measured": ["Measured: highest zone-centre phonon 921 cm⁻¹ (powder, Raman)."], "ground_state": {"method": "r²SCAN", "program": "dft", "energy_above_hull_meV_per_atom": 0, "magnetic_order": "none"}, "notes_on_the_results": {"notes": ["The k-mesh may be coarse for the vibrations. It wasn't refined further, since a small error in their forces would change the static permittivity by under 4%.", "Of the 12.4 that the ions add to the mean permittivity, 2.03 comes from the vibration at 271 cm⁻¹ (kinetic energy 92% O), 1.93 from that at 254 cm⁻¹ (91% O) and 1.21 from that at 108 cm⁻¹ (47% La, 34% O and 19% Cr). The lowest vibration that adds 0.1 or more is at 82 cm⁻¹ (70% La and 21% O), and adds 0.92. The polar vibrations' mean frequency, weighted by what each adds and taken over inverse squares, is 147 cm⁻¹.", "The lowest optical vibration's kinetic energy is 70% La and 23% O, and the highest one's 68% O and 32% Cr.", "The structure's symmetry forbids piezoelectricity."]}, "run_times": {"this_property": ["r²SCAN DFPT Γ-point phonons, permittivity and Born charges with their ground state (18 atoms, 72 k-points, further k-points of its own for the field's response): 41 s on 16 vCPUs (AMD EPYC)."]}}